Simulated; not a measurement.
{"formula": "Rb2TbHoTe4", "space_group": "P2/m", "property": "band gap", "method": {"name": "HSE06, without phonons or spin–orbit coupling, but for the values that name the coupling", "program": "our DFT code", "known_error": "In our tests on six semiconductors with 4f electrons in the core, HSE06's gap was narrower than the measured one, mostly an edge of absorption, by 0.35 eV on average and by up to 0.6."}, "notes": ["Real 4f levels can lie within the gap, and absorb light below it.", "Coordinates of k are in the reciprocal axes of the conventional cell.", "The remaining notes are on the crystal's structure and ground state.", "Tb and Ho are calculated as trivalent, with their 4f electrons held in the core, so those moments and levels are left out. Their PAW files are pslibrary's, regenerated with an added f projector that was set by agreement with VASP.", "The ground state's values with spin–orbit coupling are our DFT code's without it, plus the changes that VASP finds in r²SCAN, since our DFT code can't add it with our PAW files that hold 4f electrons in the core."], "caution": "The crystal's structure or ground state is in some doubt; see the notes after the results.", "values": {"band_gap_eV": 1.93, "gap_type": "direct", "valence_top_at": "Γ", "conduction_bottom_at": "Γ", "least_direct_gap_eV": 1.93, "band_gap_with_spin_orbit_eV": 1.63, "least_direct_gap_with_spin_orbit_eV": 1.63}, "structure": {"cell": {"a": 7.753, "b": 4.476, "c": 8.821, "beta": 107.03}, "sites": [["Rb", "1a", 0, 0, 0], ["Rb", "1e", 0.5, 0.5, 0], ["Tb", "1f", 0, 0.5, 0.5], ["Ho", "1g", 0.5, 0, 0.5], ["Te", "2m", 0.2359, 0, 0.702], ["Te", "2n", 0.2682, 0.5, 0.2989]], "relaxed_in": "r²SCAN+rVV10", "starting_structure": "a calculated one from the Alexandria database"}, "ground_state": {"method": "r²SCAN+rVV10", "program": "our DFT code", "energy_above_hull_meV_per_atom": 0, "band_gap_eV": 1.57, "band_gap_with_spin_orbit_eV": 1.26, "magnetic_order_without_4f_moments": "none"}, "notes_on_the_results": {"notes": ["The conduction bands are as low at the zone-boundary point k = (0.5, 0.5, −0.5), to within 0.01 eV.", "The gap with spin–orbit coupling is HSE06's, less the 0.30 eV that the coupling takes from the gap in VASP's r²SCAN on this structure. That is only an estimate, and may be too wide, since VASP's band edges weren't searched for. The least direct gap with it is estimated in the same way. The coupling can't be added in our DFT code, since our PAW files with 4f electrons in the core are only scalar-relativistic.", "The remaining notes are on the crystal's structure and ground state.", "The ground state's band edges weren't searched for again with spin–orbit coupling, so its gap with that may be too wide."]}, "run_times": {"this_property": ["Our DFT code, HSE06 single point with band energies (8 atoms, 45 k-points, bands at 4 k-points): 82 s on 16 vCPUs (AMD EPYC)."]}}